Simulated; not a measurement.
{"material": "amorphous SiO₂/largely crystalline HfO₂ with an oxide layer of 50% Dy and 50% Pr", "family": "dipole layers between amorphous silica and largely crystalline hafnia", "design": {"dopant": "Pr", "codopant": "Dy", "share": 50}, "added_cations_1e14_per_cm2": {"Dy": 3.63, "Pr": 3.63}, "method": "Learned potentials made this structure. NEP89 quenched the two films, and PET-MAD relaxed them, and then, with every mass set to 25 u, melted the middle of the stack at 5000 K, held it at 3200 K for 4.5 ps, cooled it to 1400 K in 9 ps and then to 100 K, and relaxed it. r²SCAN in our DFT code at 500 eV (PAW, Γ point, dipole correction) then relaxed it for up to 12 steps, towards 0.12 eV/Å. Atoms tagged 0 stayed where the potentials put them, and those tagged 2 moved as one body. The undoped stacks' and crystalline oxides' values were calculated beforehand in our DFT code, with the same PAW files. A threshold shift is the vacuum step of a blank, which is the same stack with a layer of HfO₂, less this stack's. The learned potential is poor for open 4f shells, so it melted Y in place of Dy, and only the DFT relaxation tells the two apart. There Dy is trivalent, with its 4f electrons held in the core, so their levels are left out of the gap. The learned potential is poor for open 4f shells, so it melted La in place of Pr, and only the DFT relaxation tells the two apart. There Pr is trivalent, with its 4f electrons held in the core, so their levels are left out of the gap.", "check_against_measurements": "This method missed its check: for six elements, differences between mean shifts were 0.32 V off, where 0.25 was allowed and predicting no change gives 0.44. That supports a large change's direction, and not its size. The other quantities are unchecked. Measured with Dy alone, in other stacks: about −0.25 V from a 1 nm cap, of which an unknown share reached the interface (Van Elshocht et al., Journal of Vacuum Science and Technology B 27, 209, 2009). No measured shift was compared for Pr.", "limits": "There is no silicon channel, gate metal or fixed charge, and the layer was put at the interface by hand. The potentials have no explicit long-range electrostatics. PET-MAD's energies favour large dipoles more than r²SCAN's do, so it probably exaggerates differences between layers. The slab's free faces can set its gap. The melt's height is fixed by an assumed volume for each oxide, which the added thickness mostly repeats.", "note": "This is one small glass. Its step scatters from glass to glass by 0.6 to 1.2 V, depending on the layer, so only the mean of many is a prediction. A state's shares are as our DFT code divides it among the atoms, and another division would give other shares.", "caution": "Some of these results are doubtful; see the notes after them.", "zero_of_the_shifts": "The blank only adds HfO₂ to HfO₂, which should shift nothing, yet its vacuum step lies 0.26 ± 0.05 V from that of the stack with no layer, for an unknown cause. So the zero of these shifts is unsure by about that much, and those from the blank were mostly more negative than the measured ones.", "threshold_shift_of_all_cells_V": {"mean": -0.549, "standard_error": 0.068, "cells": 128, "mean_from_the_stack_with_no_layer": -0.284}, "r2SCAN": {"vacuum_step_hafnia_less_silica_eV": -0.477, "slab_gap_eV": 4.107, "highest_filled_state_shares": {"O": 0.95, "Si": 0.0, "Hf": 0.05, "Pr": 0.0, "Dy": 0.0}, "lowest_empty_state_shares": {"O": 0.49, "Si": 0.02, "Hf": 0.11, "Pr": 0.36, "Dy": 0.02}, "threshold_shift_V": -1.364, "largest_force_left_eV_per_angstrom": 0.207, "dopants": {"Dy": {"effective_coordination_number": 5.35, "oxygen_bond_angstrom": 2.254, "share_of_its_oxygens_on_Si": 0.38, "share_of_its_oxygens_on_Hf": 0.52}, "Pr": {"effective_coordination_number": 6.05, "oxygen_bond_angstrom": 2.433, "share_of_its_oxygens_on_Si": 0.43, "share_of_its_oxygens_on_Hf": 0.62}}, "Si_O_Si_bridges": 40, "oxygens_on_one_Si": 16, "O_O_bonds": 0}, "structure_from_the_learned_potentials": {"cell_angstrom": [10.5, 10.5, 30.0], "elements": "O Si O Si O O Si Si O Si O Si O O O O Si O O O O Si Si O O O Si O O O O O Si O O O O Si O O O O Si O O Si Si Si O O O Si O O Si O O O O O O Si Si O O O O O Si Si Si Si O Hf O O Hf O O O Hf Hf O O O Hf O Hf O Hf O O Hf O O O O Hf O O O O O Hf Hf O O Hf Hf O O Hf Hf O Hf O O Hf O O O O O O O O Hf O Hf O Hf O O O O O O Hf O O O Hf Hf Hf O Pr O Dy Pr O Dy O O O O Dy Pr Pr O Dy O O O O", "tags": "00111000011111000101011110011001010101110110101111110011011000000000001111222222211212111121222212111111212122222222212111122221112212121111211111111111111111111111", "positions_angstrom": [[10.264, 2.8, 5.73], [2.263, 7.018, 7.274], [5.31, 4.524, 12.437], [7.216, 0.887, 14.903], [3.972, 7.069, 11.156], [3.798, 2.827, 8.519], [10.419, 5.594, 7.77], [8.931, 3.667, 6.238], [3.517, 6.931, 6.271], [6.298, 4.348, 11.14], [4.397, 0.942, 10.335], [4.262, 2.515, 10.036], [7.552, 3.485, 11.698], [5.602, 9.107, 10.88], [2.628, 7.058, 8.854], [5.298, 7.05, 8.095], [6.586, 6.3, 8.687], [0.58, 0.825, 16.073], [7.691, 7.498, 8.752], [9.243, 6.641, 11.055], [1.378, 5.684, 7.091], [9.998, 10.145, 15.727], [4.827, 8.206, 12.003], [8.898, 2.224, 9.933], [0.681, 10.432, 11.517], [4.754, 1.205, 6.578], [3.985, 2.627, 6.915], [6.949, 0.872, 10.847], [4.16, 2.581, 14.122], [5.816, 10.239, 8.548], [1.142, 0.468, 6.36], [10.334, 4.664, 12.62], [9.658, 3.0, 8.8], [5.867, 7.728, 13.122], [2.437, 2.69, 6.366], [1.812, 5.613, 10.685], [10.167, 6.987, 8.546], [9.845, 6.227, 12.562], [5.644, 3.308, 10.092], [3.687, 9.029, 12.783], [7.506, 3.908, 5.452], [1.583, 8.297, 10.826], [5.745, 0.023, 10.154], [3.308, 9.922, 7.67], [0.71, 7.011, 13.085], [5.055, 7.336, 6.508], [0.58, 9.439, 10.2], [9.084, 7.475, 9.657], [6.529, 5.69, 10.236], [9.15, 1.449, 12.334], [9.53, 8.984, 10.081], [4.035, 3.654, 12.932], [1.452, 8.335, 6.766], [1.031, 9.946, 8.766], [2.545, 7.005, 10.425], [3.438, 3.087, 11.389], [5.306, 8.948, 6.284], [2.696, 4.521, 13.311], [8.759, 6.414, 13.694], [5.923, 6.235, 5.642], [10.247, 4.506, 8.952], [1.723, 9.815, 7.345], [6.281, 4.722, 6.213], [6.855, 5.044, 7.703], [4.933, 3.802, 6.285], [8.547, 2.899, 7.621], [9.44, 5.187, 6.548], [0.447, 2.175, 8.215], [0.943, 2.064, 6.645], [4.836, 10.209, 7.242], [0.254, 1.449, 12.052], [8.045, 1.992, 11.258], [3.639, 1.758, 16.644], [2.115, 6.039, 20.27], [0.396, 6.501, 24.484], [0.391, 8.942, 24.546], [9.145, 2.555, 24.123], [2.141, 6.55, 22.526], [3.891, 6.5, 24.483], [2.142, 1.302, 22.542], [2.142, 7.796, 24.115], [1.452, 4.056, 11.73], [5.554, 0.287, 18.773], [9.142, 9.275, 22.733], [7.018, 3.188, 17.368], [5.644, 2.554, 24.124], [5.907, 8.363, 19.837], [5.57, 1.394, 20.397], [8.796, 8.303, 19.584], [2.864, 3.228, 17.912], [5.639, 6.554, 22.525], [3.6, 7.34, 19.516], [0.395, 5.137, 23.008], [2.142, 4.02, 22.726], [7.393, 8.943, 24.548], [0.393, 3.699, 24.542], [7.322, 0.264, 20.911], [9.142, 7.798, 24.116], [1.32, 2.233, 18.801], [4.352, 4.224, 16.736], [5.828, 5.595, 18.685], [7.408, 5.586, 20.816], [6.968, 2.784, 20.32], [9.368, 6.532, 20.223], [3.893, 10.389, 23.024], [0.758, 7.447, 19.801], [9.145, 6.55, 22.529], [2.262, 1.624, 15.141], [7.394, 10.39, 23.026], [5.644, 4.025, 22.729], [7.394, 1.257, 24.501], [2.143, 2.552, 24.124], [0.393, 10.389, 23.024], [9.146, 4.02, 22.724], [7.396, 5.137, 23.005], [0.396, 1.255, 24.5], [3.891, 8.941, 24.544], [8.867, 1.488, 20.427], [3.894, 1.255, 24.499], [1.491, 3.374, 16.213], [3.799, 2.412, 19.648], [9.92, 9.064, 16.907], [9.084, 0.576, 18.658], [5.644, 9.279, 22.736], [7.396, 3.7, 24.538], [5.643, 1.306, 22.542], [5.642, 7.797, 24.115], [9.226, 3.142, 19.383], [5.521, 6.54, 20.419], [2.387, 5.154, 18.437], [3.892, 5.136, 23.007], [2.142, 9.275, 22.733], [8.915, 5.577, 18.559], [9.144, 1.301, 22.543], [0.287, 0.401, 20.812], [7.391, 6.502, 24.479], [3.93, 5.291, 20.957], [2.187, 1.155, 20.29], [2.914, 6.842, 15.571], [3.931, 0.072, 20.927], [3.892, 3.698, 24.54], [7.434, 4.302, 19.003], [4.182, 9.284, 19.105], [5.529, 2.676, 16.092], [2.281, 10.102, 19.023], [7.342, 9.291, 17.984], [4.535, 8.566, 17.304], [4.081, 6.338, 17.418], [1.349, 5.586, 15.085], [0.392, 5.187, 20.917], [1.562, 9.037, 13.244], [8.616, 0.599, 15.755], [6.993, 2.469, 14.667], [6.937, 8.348, 15.893], [0.724, 2.447, 10.874], [0.139, 9.373, 18.977], [9.805, 2.49, 17.32], [4.78, 9.193, 15.067], [10.073, 9.438, 14.278], [7.844, 8.314, 14.024], [2.604, 10.236, 14.78], [6.971, 10.342, 13.732], [6.015, 0.63, 16.029], [1.159, 1.874, 13.322]]}, "structure_after_r2SCAN": {"cell_angstrom": [10.5, 10.5, 30.0], "elements": "O Si O Si O O Si Si O Si O Si O O O O Si O O O O Si Si O O O Si O O O O O Si O O O O Si O O O O Si O O Si Si Si O O O Si O O Si O O O O O O Si Si O O O O O Si Si Si Si O Hf O O Hf O O O Hf Hf O O O Hf O Hf O Hf O O Hf O O O O Hf O O O O O Hf Hf O O Hf Hf O O Hf Hf O Hf O O Hf O O O O O O O O Hf O Hf O Hf O O O O O O Hf O O O Hf Hf Hf O Pr O Dy Pr O Dy O O O O Dy Pr Pr O Dy O O O O", "tags": "00111000011111000101011110011001010101110110101111110011011000000000001111222222211212111121222212111111212122222222212111122221112212121111211111111111111111111111", "positions_angstrom": [[10.264, 2.8, 5.73], [2.263, 7.018, 7.274], [5.168, 4.614, 12.363], [6.809, 1.448, 14.717], [3.784, 7.156, 11.28], [3.798, 2.827, 8.519], [10.419, 5.594, 7.77], [8.931, 3.667, 6.238], [3.517, 6.931, 6.271], [6.219, 4.385, 11.134], [4.303, 0.963, 10.318], [4.173, 2.535, 10.041], [7.48, 3.53, 11.676], [5.444, 9.125, 10.842], [2.628, 7.058, 8.854], [5.298, 7.05, 8.095], [6.586, 6.3, 8.687], [0.195, 1.249, 16.043], [7.691, 7.498, 8.752], [9.143, 6.658, 10.992], [1.378, 5.684, 7.091], [9.54, 10.704, 15.538], [4.572, 8.405, 12.025], [8.732, 2.242, 9.842], [0.633, 10.551, 11.492], [4.754, 1.205, 6.578], [3.985, 2.627, 6.915], [6.843, 0.88, 10.846], [3.8, 2.797, 14.0], [5.816, 10.239, 8.548], [1.142, 0.468, 6.36], [10.151, 4.872, 12.716], [9.658, 3.0, 8.8], [5.558, 8.062, 13.24], [2.437, 2.69, 6.366], [1.624, 5.708, 10.665], [10.167, 6.987, 8.546], [9.518, 6.399, 12.583], [5.561, 3.31, 10.132], [3.436, 9.378, 12.633], [7.506, 3.908, 5.452], [1.467, 8.332, 10.837], [5.647, 0.043, 10.142], [3.308, 9.922, 7.67], [0.306, 7.239, 13.154], [5.055, 7.336, 6.508], [0.538, 9.509, 10.219], [9.076, 7.523, 9.627], [6.471, 5.706, 10.222], [9.027, 1.489, 12.262], [9.495, 9.036, 10.053], [3.827, 3.808, 12.755], [1.452, 8.335, 6.766], [1.031, 9.946, 8.766], [2.421, 7.066, 10.427], [3.252, 3.16, 11.285], [5.306, 8.948, 6.284], [2.552, 4.775, 13.064], [8.286, 6.674, 13.525], [5.923, 6.235, 5.642], [10.247, 4.506, 8.952], [1.723, 9.815, 7.345], [6.281, 4.722, 6.213], [6.855, 5.044, 7.703], [4.933, 3.802, 6.285], [8.547, 2.899, 7.621], [9.44, 5.187, 6.548], [0.447, 2.175, 8.215], [0.943, 2.064, 6.645], [4.836, 10.209, 7.242], [0.116, 1.543, 11.952], [7.924, 2.03, 11.193], [3.2, 2.402, 16.559], [1.444, 6.783, 19.92], [-0.294, 7.301, 24.193], [-0.299, 9.743, 24.254], [8.455, 3.355, 23.832], [1.452, 7.35, 22.234], [3.201, 7.3, 24.191], [1.453, 2.103, 22.25], [1.452, 8.596, 23.823], [1.148, 4.164, 11.675], [4.897, 1.043, 18.525], [8.452, 10.075, 22.441], [6.44, 3.96, 17.059], [4.954, 3.355, 23.832], [5.238, 9.094, 19.591], [4.918, 2.168, 20.132], [8.177, 9.134, 19.455], [2.305, 3.938, 17.673], [4.949, 7.354, 22.233], [2.945, 8.078, 19.181], [-0.295, 5.938, 22.716], [1.452, 4.821, 22.435], [6.703, 9.743, 24.256], [-0.297, 4.5, 24.251], [6.656, 1.046, 20.614], [8.452, 8.599, 23.824], [0.713, 3.018, 18.532], [3.648, 4.936, 16.206], [5.14, 6.278, 18.396], [6.73, 6.345, 20.527], [6.33, 3.553, 20.012], [8.713, 7.334, 19.984], [3.203, 11.19, 22.732], [0.11, 8.199, 19.473], [8.455, 7.351, 22.237], [1.858, 2.004, 15.08], [6.704, 11.191, 22.734], [4.954, 4.826, 22.437], [6.704, 2.058, 24.209], [1.453, 3.353, 23.832], [-0.297, 11.19, 22.733], [8.456, 4.821, 22.433], [6.706, 5.937, 22.714], [-0.294, 2.056, 24.209], [3.201, 9.741, 24.252], [8.193, 2.269, 20.126], [3.204, 2.055, 24.208], [0.947, 3.837, 15.967], [3.162, 3.201, 19.408], [9.129, 9.701, 16.719], [8.428, 1.325, 18.362], [4.954, 10.079, 22.445], [6.706, 4.5, 24.247], [4.953, 2.107, 22.25], [4.952, 8.597, 23.823], [8.594, 3.898, 19.039], [4.845, 7.262, 20.134], [1.815, 5.897, 18.057], [3.202, 5.937, 22.716], [1.452, 10.076, 22.441], [8.235, 6.426, 18.318], [8.454, 2.102, 22.251], [-0.381, 1.189, 20.511], [6.701, 7.303, 24.187], [3.233, 6.06, 20.661], [1.527, 1.91, 20.029], [2.484, 7.738, 15.112], [3.268, 0.848, 20.643], [3.202, 4.498, 24.248], [6.838, 5.075, 18.711], [3.525, 10.038, 18.827], [5.026, 3.266, 15.862], [1.631, 10.862, 18.768], [6.696, 10.022, 17.855], [3.966, 9.312, 17.058], [3.541, 7.112, 17.104], [1.39, 5.814, 14.785], [-0.269, 5.962, 20.619], [1.422, 9.105, 13.505], [8.322, 1.352, 15.378], [6.471, 2.996, 14.418], [6.432, 8.757, 15.884], [0.483, 2.562, 10.741], [-0.503, 10.134, 18.71], [9.275, 3.111, 17.028], [4.519, 9.758, 14.841], [9.806, 9.862, 14.191], [7.534, 8.615, 14.13], [2.306, 10.686, 14.734], [6.616, 10.722, 13.703], [5.689, 1.208, 15.924], [0.962, 2.245, 13.155]]}, "notes_on_the_results": {"known_limit": "Where our DFT code holds a lanthanide's 4f shell in the core, it uses pslibrary's PAW files with an added f projector. That projector was set by agreement with VASP, so a repeat in VASP isn't wholly independent. "}, "run_times": ["melt and quench of 2 cells with the learned potential PET-MAD, 64 runs (164 atoms): 3,172 to 6,674 s each on 4 vCPUs (AMD EPYC, Intel Xeon).", "r²SCAN relaxation in our DFT code, 128 runs (164 atoms): 151 to 1,107 s each on 16 vCPUs (AMD EPYC, Intel Xeon).", "HSE06 single point in our DFT code, 4 runs (164 atoms): 592 to 872 s each on 16 vCPUs (AMD EPYC, Intel Xeon)."]}